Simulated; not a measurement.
{"formula": "MnVO4", "space_group": "Imma", "property": "band gap and magnetic moments under pressure", "method": {"name": "r²SCAN+U (U = 1.7 eV on Mn and 1 eV on V), from cells of slightly less and more volume with the shape and atoms relaxed, at 0 K", "program": "dft", "known_error": "In our tests of r²SCAN on nine mostly stiff crystals without moments, the gap's dE/d ln V was on average 1.0 eV from the measured one and its dE/dP 7 meV per GPa, though a soft crystal's error per GPa can be many times that, and those tests say nothing of a magnet's slopes."}, "notes": ["The remaining notes are on the crystal's structure and ground state.", "In our tests on oxides, the gap in r²SCAN with a U missed measured ones by 0.5 eV on average, and was about as often too wide as too narrow.", "r²SCAN+U can choose the wrong magnetic order, or give one to a crystal that really has none."], "structure": {"cell": {"a": 5.784, "b": 6.201, "c": 7.059}, "sites": [["Mn", "4c", 0.25, 0.25, 0.25], ["V", "4e", 0, 0.25, 0.7086], ["O", "8h", 0, 0.0487, 0.2395], ["O", "8i", 0.2338, 0.25, 0.5681]], "relaxed_in": "r²SCAN+U (U = 1.7 eV on Mn and 1 eV on V)", "starting_structure": "a calculated one from the Materials Project"}, "values": {"gap_slope_with_pressure_meV_per_GPa": -78.9, "gap_slope_with_log_volume_eV": 8.32, "least_direct_gap_slope_with_log_volume_eV": 7.87, "log_moment_slope_with_log_volume": 0.25, "hydrostatic_bulk_modulus_GPa": 105}, "ground_state": {"method": "r²SCAN+U", "program": "dft", "energy_above_hull_meV_per_atom": 5, "band_gap_eV": 1.58, "magnetic_order": "antiferromagnetic"}, "notes_on_the_results": {"notes": ["With 2% less and more volume (steps of 0.02 in ln V), and the shape and atoms relaxed, in the same magnetic order, the pressure changes by +2.27 and −1.94 GPa, which is a bulk modulus of 105 GPa. Each 1% of volume changes a by 0.17%, b by 0.12% and c by 0.71%.", "The r²SCAN+U gap changes by −171 meV when squeezed and by +161 meV when stretched, so dE/d ln V is 8.32 eV and dE/dP is −78.9 meV per GPa.", "The least direct gap changes by −162 meV when squeezed and by +153 meV when stretched, so its dE/d ln V is 7.87 eV and its dE/dP is −74.7 meV per GPa.", "The integral of the spin density's size, which is 0.68 μB per atom, changes by −0.52% when squeezed and by +0.48% when stretched, so d ln m/d ln V is 0.25."]}, "run_times": {"this_property": ["r²SCAN+U relaxation in a fixed cell, 7 runs (24 atoms, 144 k-points, spin-polarised): from 17 s (1 step) to 89 s (5 steps) on 16 vCPUs (AMD EPYC), summing to 5.1 min.", "r²SCAN+U single point with band energies, 3 runs (24 atoms, 144 k-points, spin-polarised): from 29 s (bands at 53 k-points) to 42 s (bands at 51 k-points) on 16 vCPUs (AMD EPYC), summing to 1.8 min.", "Together these used 1.8 vCPU-hours."]}}